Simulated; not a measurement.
{"formula": "TiPO4", "space_group": "Cmcm", "property": "band gap and magnetic moments under pressure", "method": {"name": "r²SCAN+U (U = 1.4 eV on Ti), from cells of slightly less and more volume with the shape and atoms relaxed, at 0 K", "program": "dft", "known_error": "In our tests of r²SCAN on nine mostly stiff crystals without moments, the gap's dE/d ln V was on average 1.0 eV from the measured one and its dE/dP 7 meV per GPa, though a soft crystal's error per GPa can be many times that, and those tests say nothing of a magnet's slopes."}, "notes": ["The remaining notes are on the crystal's structure and ground state.", "r²SCAN+U can choose the wrong magnetic order, or give one to a crystal that really has none.", "A U can give moments to a compound with one d electron that really has none, as it does the metal SrVO₃, and VO₂, whose ions really pair."], "caution": "Some of these results are doubtful; see the notes after them.", "structure": {"cell": {"a": 5.305, "b": 7.932, "c": 6.434}, "sites": [["Ti", "4a", 0, 0, 0], ["P", "4c", 0, 0.3496, 0.25], ["O", "8f", 0, 0.2423, 0.0541], ["O", "8g", 0.2411, 0.4617, 0.25]], "relaxed_in": "r²SCAN+U (U = 1.4 eV on Ti)", "starting_structure": "a measured one from the Crystallography Open Database"}, "values": {"gap_slope_with_pressure_meV_per_GPa": -14.6, "gap_slope_with_log_volume_eV": 1.39, "least_direct_gap_slope_with_log_volume_eV": 0.91, "log_moment_slope_with_log_volume": 0.39, "hydrostatic_bulk_modulus_GPa": 95.8}, "measured": ["Measured: bulk modulus 72 GPa (single crystal, room-temperature X-ray diffraction under pressure)."], "ground_state": {"method": "r²SCAN+U", "program": "dft", "energy_above_hull_meV_per_atom": 0, "band_gap_eV": 2.18, "magnetic_order": "antiferromagnetic"}, "notes_on_the_results": {"notes": ["With 2% less and more volume (steps of 0.02 in ln V), and the shape and atoms relaxed, in the same magnetic order, the pressure changes by +1.98 and −1.85 GPa, which is a bulk modulus of 95.8 GPa. Each 1% of volume changes a by 0.01%, b by 0.40% and c by 0.59%.", "The r²SCAN+U gap changes by −29 meV when squeezed and by +27 meV when stretched, so dE/d ln V is 1.39 eV and dE/dP is −14.6 meV per GPa.", "The least direct gap changes by −19 meV when squeezed and by +18 meV when stretched, so its dE/d ln V is 0.91 eV and its dE/dP is −9.5 meV per GPa.", "The integral of the spin density's size, which is 0.18 μB per atom, changes by −0.81% when squeezed and by +0.75% when stretched, so d ln m/d ln V is 0.39.", "A slope of under 1 eV in the volume is within the method's error, so even its sign is unsure."]}, "run_times": {"this_property": ["r²SCAN+U relaxation in a fixed cell, 7 runs (24 atoms, 144 k-points, spin-polarised): from 18 s (2 steps) to 44 s (5 steps) on 16 vCPUs (AMD EPYC), summing to 4.0 min.", "r²SCAN+U single point with band energies, 3 runs (24 atoms, 144 k-points, bands at 58 k-points, spin-polarised): 20 to 25 s each on 16 vCPUs (AMD EPYC), summing to 66 s.", "Together these used 82 vCPU-minutes."]}}